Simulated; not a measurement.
{"material": "amorphous C₅₂H₄₈ at 1.716 g/cm³", "nominal_atomic_percent": {"C": 52.0, "H": 48.0}, "how_its_cells_were_made": "Learned potentials (NEPs) cooled 6 melts of about 150 atoms (starting temperature 4000 K) at 8.8 K/ps, at the stated density. Of several coolings of each, the amorphous one of lowest energy was annealed by the learned potential PET-MAD. The amorphous ones were 5 from NEP89. VASP, in r²SCAN+rVV10 without spin, then relaxed each glass's atoms at 0 K. Springs hindered gas molecules from forming while it was hot. The density is an input. So fast a quench leaves far more dangling bonds than a real film has, and the composition may really crystallise or unmix.", "remarks": ["Some of these results are doubtful; see the notes after them."], "cell": "Number 4 of 4. One cell's values scatter about the glass's.", "atoms_in_the_cell": {"C": 78, "H": 72}, "structure": {"method": "A learned potential's quench, last relaxed in r²SCAN+rVV10 by our DFT code.", "cubic_cell_side_angstrom": 9.922, "positions_angstrom": {"C": [[3.28, 6.92, 7.74], [9.26, 6.66, 5.13], [4.19, 2.42, 8.49], [8.67, 6.39, 9.06], [7.42, 4.98, 4.44], [4.5, 4.6, 7.18], [2.95, 9.04, 6.71], [8.9, 8.01, 4.42], [0.29, 1.36, 1.9], [5.11, 4.39, 9.5], [1.34, 5.71, 0.37], [5.39, 4.32, 3.15], [2.99, 7.04, 2.4], [5.95, 7.86, 4.6], [8.83, 5.43, 4.32], [0.6, 2.59, 2.53], [8.88, 8.82, 9.91], [0.78, 6.84, 5.56], [6.33, 3.22, 7.52], [7.27, 4.25, 7.96], [5.54, 3.77, 0.68], [7.44, 6.62, 8.54], [4.72, 7.0, 7.79], [1.23, 9.49, 0.48], [3.09, 7.83, 1.08], [1.67, 7.11, 3.14], [9.47, 3.4, 2.97], [8.07, 9.02, 5.27], [2.01, 3.09, 2.67], [6.21, 5.49, 3.7], [0.68, 2.21, 6.55], [6.96, 0.27, 9.25], [4.71, 3.89, 5.87], [1.79, 0.36, 4.04], [5.7, 4.55, 1.88], [8.8, 9.4, 6.54], [2.4, 7.73, 7.17], [5.41, 6.47, 4.58], [8.47, 4.01, 8.47], [7.88, 1.87, 1.9], [4.85, 9.39, 8.35], [1.37, 0.4, 1.61], [9.37, 5.09, 8.87], [6.42, 1.6, 1.69], [0.23, 4.72, 0.18], [5.72, 2.34, 0.58], [6.82, 7.91, 8.67], [4.75, 0.75, 4.71], [8.2, 3.04, 2.55], [1.28, 3.59, 6.53], [7.84, 0.37, 4.5], [4.64, 9.71, 3.58], [9.31, 7.34, 0.1], [2.79, 2.98, 1.38], [1.73, 8.14, 0.52], [1.91, 6.73, 4.59], [5.09, 1.7, 9.46], [8.65, 9.39, 1.42], [6.5, 5.8, 2.17], [7.55, 8.95, 9.2], [6.87, 8.17, 5.52], [5.61, 0.45, 9.04], [6.7, 5.58, 7.88], [7.26, 3.97, 5.37], [6.13, 3.49, 6.02], [9.72, 4.6, 3.75], [4.97, 3.64, 8.21], [1.05, 7.27, 6.81], [2.29, 0.26, 2.66], [3.57, 9.66, 7.9], [5.38, 5.79, 7.5], [5.48, 8.12, 8.18], [3.93, 9.11, 1.17], [0.87, 7.13, 0.25], [0.15, 9.68, 9.39], [8.89, 0.94, 1.67], [5.41, 8.62, 3.51], [3.74, 0.08, 2.4]], "H": [[0.25, 7.31, 7.54], [1.44, 1.45, 6.76], [8.29, 0.31, 7.02], [5.34, 8.05, 2.6], [4.05, 3.01, 5.88], [4.98, 8.9, 1.01], [2.15, 9.41, 4.57], [2.69, 3.87, 0.77], [1.32, 8.14, 3.08], [7.65, 9.1, 1.76], [9.76, 0.8, 9.29], [2.49, 2.12, 0.79], [6.24, 0.54, 1.58], [5.27, 0.29, 5.56], [2.31, 5.7, 4.63], [3.63, 9.72, 0.33], [4.04, 1.08, 2.05], [0.5, 9.32, 8.43], [7.25, 0.21, 3.61], [9.82, 8.5, 4.13], [6.67, 2.21, 7.76], [3.7, 7.5, 3.07], [7.54, 1.13, 9.55], [7.34, 1.11, 5.12], [2.56, 2.6, 3.48], [0.83, 4.83, 3.92], [7.56, 5.72, 1.91], [0.2, 5.25, 8.07], [4.07, 1.83, 7.58], [7.39, 3.68, 2.8], [3.83, 2.88, 1.6], [9.48, 4.71, 1.03], [7.01, 7.42, 6.28], [2.16, 9.68, 6.35], [2.01, 4.14, 2.94], [5.92, 1.91, 2.61], [4.42, 4.49, 5.04], [3.45, 4.83, 7.26], [1.73, 3.84, 7.5], [2.12, 1.23, 4.61], [0.53, 4.35, 6.31], [1.82, 5.54, 1.32], [6.11, 6.73, 1.74], [0.88, 6.51, 2.7], [8.9, 6.99, 1.08], [5.36, 1.61, 4.42], [2.97, 0.48, 8.4], [9.84, 2.11, 7.32], [2.06, 3.68, 5.77], [3.33, 6.01, 2.28], [2.74, 7.33, 4.96], [0.7, 0.36, 4.07], [5.49, 6.1, 5.59], [8.33, 7.8, 3.52], [0.61, 3.7, 0.08], [9.35, 8.86, 2.07], [8.79, 0.81, 4.2], [0.21, 1.97, 5.6], [9.82, 9.72, 6.31], [3.59, 7.19, 0.34], [3.19, 2.64, 8.88], [4.37, 6.43, 4.3], [8.19, 3.64, 5.82], [3.81, 1.15, 5.06], [2.13, 5.52, 9.55], [8.84, 8.58, 7.24], [8.68, 6.6, 6.06], [4.89, 3.48, 3.6], [3.69, 8.87, 5.92], [4.8, 5.42, 9.57], [2.86, 5.98, 8.06], [8.79, 2.98, 8.63]]}}, "density": {"method": "It's an input.", "g_per_cm3": 1.72}, "pressure": {"method": "The static pressure at that density, in r²SCAN+rVV10 by our DFT code.", "known_error": "It was within 1.5 GPa of VASP's in 19 films. It depends on the quench, and isn't a prediction of a deposited film's stress.", "gpa": 8.1}, "thermal_conductivity": {"method": "Calculated by the harmonic theory of Allen and Feldman, in r²SCAN+rVV10 without spin, by our plane-wave PAW DFT code. That relaxed the cell's atoms again at its volume, to 0.003 eV/Å, and found its force constants by perturbation theory, at 500 eV and the k-point (¼, ¼, ¼). They were interpolated to 4×4×4 wavevectors. The long-ranged forces of the Born charges are left out in this cell, where the filled and empty levels at that k-point, which may be a defect's, lie within 0.5 eV, and the levels there are smeared by 0.05 eV. A mode's diffusivity sums its couplings to the others by the heat flux, and we gave that sum's delta function a Gaussian's standard deviation of 2.5 meV, which is four spacings of the lower half of the modes. The modes have Bose–Einstein statistics, and the structure is frozen at every temperature. Anharmonicity, the long free paths of sound waves, any electrons' heat and a film's interfaces are left out.", "known_error": "It failed its check, and can read far too low. For 17 films of silicon nitride, silicon and carbon at room temperature, it gave a median 0.7 of the measured value, and 0.4 to 1.0 for eight in ten. It told them apart no better than one constant does. Hydrogenated silicon came out at a third of the measured value, and a bulk diamond-like carbon at under a tenth. Three carbon films read 0.8 to 1.5 at room temperature, and 0.4 to 0.9 at 100 K.", "at_300_k_w_per_m_k": 0.837, "along_x_y_and_z_at_300_k_w_per_m_k": [0.877, 0.869, 0.765], "by_temperature_w_per_m_k": {"100 K": 0.345, "150 K": 0.509, "200 K": 0.642, "250 K": 0.749, "300 K": 0.837, "400 K": 0.968, "500 K": 1.06, "600 K": 1.12}}, "notes_on_the_results": {"remarks": ["1 of the 6 melts ended with crystallites or stacked layers, and is left out.", "At this density 1 of the 6 melts ended with a large hole, or with no network that runs through the cell in all three directions, and is left out.", "The cells together hold free molecules, which a real film might lose: 1 C2H6, 1 CH4."]}, "run_times": ["r²SCAN+rVV10 relaxation, perturbation theory and Allen–Feldman sums in our DFT code (150 atoms): 698 s on 16 vCPUs (AMD EPYC)."]}